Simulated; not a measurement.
{"formula": "CoNiAl2", "space_group": "P4/mmm", "property": "electric field gradients and quadrupole couplings", "method": {"name": "r²SCAN", "program": "our DFT code", "known_error": "In our tests on 74 crystals, none a known magnet or with a U, 83 quadrupole couplings lay typically 10% from the measured ones, but small ones can be far off, and in four salts with nearly degenerate d orbitals Fe's Mössbauer splittings were mostly 1.6 to 3 times too large."}, "notes": ["The gradients are for atoms at rest. Vzz is the tensor's principal value of largest size. A coupling is the size of eQVzz/h, for the isotope's tabulated quadrupole moment Q (Stone, IAEA, INDC(NDS)-0833, 2021).", "The gradient at Ni is less sure than the known error says. In our repeats of gradients over 0.3 × 10²¹ V/m² that passed our other checks, our DFT code's and VASP's sizes differed by over a quarter at 17 of 48 sites of Ni and 12 of 44 of Ir, against 4% of all others.", "The gradients are those of the magnetic state, whose order, uneven filling of the orbitals or slight distortion can give a site a gradient or an asymmetry that the structure's symmetry forbids. Where it makes a site's atoms differ, the largest is given. An NQR line leaves out the hyperfine field of that order, which would split it.", "The remaining notes are on the crystal's structure and ground state.", "r²SCAN can give a metal moments that are too large, or that the real one lacks, and can choose the wrong order."], "caution": "Some of these results are doubtful; see the notes after them.", "structure": {"cell": {"a": 2.869, "c": 5.641}, "sites": [["Co", "1a", 0, 0, 0], ["Ni", "1b", 0, 0, 0.5], ["Al", "2h", 0.5, 0.5, 0.2446]], "relaxed_in": "r²SCAN", "starting_structure": "a calculated one from the Materials Project"}, "values": {"sites": {"Co": {"Vzz_1e21_V_per_m2": 0.7, "asymmetry": 0.0, "isotope": "59Co", "quadrupole_coupling_size_MHz": 7.15, "highest_NQR_line_MHz": 1.53}, "Ni": {"Vzz_1e21_V_per_m2": -0.61, "asymmetry": 0.0, "isotope": "61Ni", "quadrupole_coupling_size_MHz": 2.41, "highest_NQR_line_MHz": 1.2}, "Al": {"Vzz_1e21_V_per_m2": 0.1, "asymmetry": 0.0, "Vzz_axis": "along c", "isotope": "27Al", "quadrupole_coupling_size_MHz": 0.348, "highest_NQR_line_MHz": 0.104}}}, "ground_state": {"method": "r²SCAN", "program": "our DFT code", "energy_above_hull_meV_per_atom": 0, "magnetic_order": "ferromagnetic"}, "notes_on_the_results": {"notes": ["By Löwdin's projections, Al's p orbital along the axis of Vzz holds 0.81 electrons, and the two across it 0.82 each on average. These counts move charge from anions to cations, so they compare only between sites with like neighbours, and to about 0.03 electron. In our tests an imbalance of under 0.2 electron followed the gradient poorly.", "At Co and Ni, a coarser mesh of k-points may change the gradient by up to a quarter, or by 0.04 × 10²¹ V/m² where it is small."]}, "run_times": {"this_property": ["Our DFT code, r²SCAN single point with electric field gradients, 2 runs (4 atoms, spin-polarised): 17 s (7,840 k-points) and 47 s (21,866 k-points) on 16 vCPUs (AMD EPYC).", "Our DFT code, r²SCAN single point (4 atoms, 4,608 k-points, spin-polarised): 51 s on 4 vCPUs (AMD EPYC).", "Together these used 20 vCPU-minutes."]}}